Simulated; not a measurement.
{"formula": "Y2Ru5SnSi2", "space_group": "P4/mbm", "property": "relaxed structure and formation energy", "method": {"name": "r²SCAN", "program": "dft", "known_error": "On alloys and other crystals with few anions or none in our tests, it missed measured formation enthalpies by 0.05 eV per atom and volumes by 1.5% on average. Its competing phases and elements may have used any of our builds. Put on one zero, their energies agreed within 0.13 meV per atom in nine of ten, but about one magnetic run in fifty ended in another state."}, "notes": ["A learned potential took the relaxation's first steps, and DFT finished it. No distortion of lower symmetry was looked for, except any that an order of spins or orbitals brings, so the crystal may be unstable against one.", "The values with spin–orbit coupling rest on a further run, with no atom moved. All the others leave it out.", "The hull is built from a list of measured and predicted phases of these elements, in the same method. Most of those were relaxed by a learned potential and then loosely by DFT, which in a few left the potential's cell as it was.", "In our tests the cohesive energies of 22 transition metals missed by 0.4 eV per atom on average, and a compound carries its elements' errors in proportion.", "The states at the Fermi level are averaged over about 0.1 eV.", "A label such as Ru1 counts that element's sites, in the structure's order.", "Our list of phases has no other structure of this formula, so none was compared.", "r²SCAN puts grey tin, the reference for Sn, about 0.1 eV per atom too far below white tin, the metal (against the real difference in Mehl et al., arXiv:2010.07168). So a metal's formation energy can be about 0.1 eV too high for each Sn atom, as our fit to measured intermetallics also finds, with a wide scatter. That changes its energy above the hull only where elemental Sn is a competing phase."], "structure": {"cell": {"a": 10.058, "c": 3.239}, "sites": [["Y", "4g", 0.1743, 0.6743, 0], ["Ru", "2c", 0, 0.5, 0.5], ["Ru", "8j", 0.0683, 0.2131, 0.5], ["Sn", "2a", 0, 0, 0], ["Si", "4g", 0.3753, 0.8753, 0]], "relaxed_in": "r²SCAN", "before_relaxation": {"source": "a calculated one from the Alexandria database", "space_group": "P4/mbm", "cell": {"a": 10.112, "c": 3.266}, "sites": [["Y", "4g", 0.1744, 0.6744, 0], ["Ru", "2c", 0, 0.5, 0.5], ["Ru", "8j", 0.0681, 0.2131, 0.5], ["Sn", "2a", 0, 0, 0], ["Si", "4g", 0.3752, 0.8752, 0]]}}, "values": {"formation_energy_eV_per_atom": -0.685, "energy_above_hull_meV_per_atom": 0, "cohesive_energy_eV_per_atom": 5.92, "band_gap_eV": 0.0, "states_at_fermi_level_per_eV_per_atom": 0.3, "unenhanced_sommerfeld_coefficient_mJ_per_K2_per_mol_of_atoms": 0.7, "density_g_per_cm3": 8.69, "volume_Å3_per_atom": 16.39, "magnetic_order": "none", "formation_energy_with_spin_orbit_eV_per_atom": -0.683, "band_gap_with_spin_orbit_eV": 0.0, "states_at_fermi_level_with_spin_orbit_per_eV_per_atom": 0.3, "dimensions_of_bonding": 3, "is_polar": false, "nearest_neighbours_Å": {"Ru–Si": 2.37, "Ru–Sn": 2.77, "Y–Si": 2.86}, "neighbours": {"Y": "3 Si (1 at 2.86 and 2 at 3.05 Å), 10 Ru (2 at 2.96, 4 at 3.08 and 4 at 3.14 Å) and 2 Y at 3.24 Å", "Ru1": "4 Si at 2.40 Å, 4 Y at 2.96 Å and 4 Ru at 2.97 Å", "Ru2": "2 Si at 2.37 Å (86° apart), 2 Sn at 2.77 Å, 6 Ru at 2.97 to 3.24 Å and 4 Y (2 at 3.08 and 2 at 3.14 Å)", "Sn": "8 Ru at 2.77 Å [cube]", "Si": "6 Ru (4 at 2.37 and 2 at 2.40 Å) and 3 Y (1 at 2.86 and 2 at 3.05 Å)"}, "shortest_distances_of_other_pairs_Å": {"Sn–Sn": 3.24, "Si–Si": 3.24, "Y–Sn": 3.72, "Sn–Si": 3.98}, "lowest_mixture_of_other_formulas": [{"formula": "YRu2Si2", "space_group": "I4/mmm", "share_of_atoms": 0.5, "formation_energy_eV_per_atom": -0.97, "structure_is_from": "the Materials Project"}, {"formula": "YRuSn", "space_group": "P4/nmm", "share_of_atoms": 0.3, "formation_energy_eV_per_atom": -0.623, "structure_is_from": "Alexandria"}, {"formula": "Ru", "share_of_atoms": 0.2}], "energy_above_that_mixture_meV_per_atom": -14}, "notes_on_the_results": {"notes": ["The formation energy is relative to hcp Y (ferromagnetic in r²SCAN, unlike the real metal; the moments lower that metal by about 40 meV per Y atom), hcp Ru, grey Sn and diamond Si.", "The relaxed crystal is itself among the listed phases, one from Alexandria.", "No lower state came from starting with parallel spins.", "Its electrons could fill whole bands, but these overlap the next by at least 1.00 eV."]}, "run_times": {"relaxation_and_ground_state": ["The learned potential PET-MAD, first guess at the structure, which DFT may not use (20 atoms): 15 s on 4 vCPUs (AMD EPYC).", "r²SCAN single point, 2 runs (20 atoms): 16 s (108 k-points, light settings) and 29 s (32 k-points, spin-polarised) on 4 vCPUs (AMD EPYC).", "r²SCAN single point, 3 runs (20 atoms): from 12 s (288 k-points) to 13 s (108 k-points, spin-polarised, light settings) on 16 vCPUs (AMD EPYC), summing to 38 s.", "r²SCAN relaxation (20 atoms, 112 k-points, 4 steps): 13 s on 16 vCPUs (AMD EPYC).", "r²SCAN single point with band energies (20 atoms, 144 k-points, bands at 84 k-points): 23 s on 16 vCPUs (AMD EPYC).", "r²SCAN single point with density of states (20 atoms, 81 k-points, 648-point k-mesh for the density of states): 20 s on 16 vCPUs (AMD EPYC).", "r²SCAN+SOC single point with density of states (20 atoms, 81 k-points, 648-point k-mesh for the density of states): 54 s on 16 vCPUs (AMD EPYC).", "Together these used 43 vCPU-minutes."]}}